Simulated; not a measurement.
{"formula": "EuB4O7", "space_group": "Pmn2_1", "property": "electric field gradients and quadrupole couplings", "method": {"name": "r²SCAN", "program": "dft", "known_error": "In our tests on 74 crystals, none a known magnet or with a U, 83 quadrupole couplings lay typically 10% from the measured ones, but small ones can be far off, and in four salts with nearly degenerate d orbitals Fe's Mössbauer splittings were mostly 1.6 to 3 times too large."}, "notes": ["The gradients are for atoms at rest. Vzz is the tensor's principal value of largest size. A coupling is the size of eQVzz/h, for the isotope's tabulated quadrupole moment Q (Stone, IAEA, INDC(NDS)-0833, 2021). A site's number counts its element's sites in the structure's order.", "Spin–orbit coupling is left out, which can move the gradients at and beside Eu. In our tests it moved some heavy elements' by next to nothing, and Bi's in Bi₂Se₃ by over half.", "We haven't compared a gradient at Eu with measurement, so the known error doesn't cover it.", "The gradients are those of the magnetic state, whose order, uneven filling of the orbitals or slight distortion can give a site a gradient or an asymmetry that the structure's symmetry forbids. Where it makes a site's atoms differ, the largest is given. An NQR line leaves out the hyperfine field of that order, which would split it.", "The remaining notes are on the crystal's structure and ground state.", "r²SCAN can make the volume of a compound of divalent Eu 5% too small.", "r²SCAN puts europium's filled 4f states too high, so the real gap may be much wider than r²SCAN's.", "r²SCAN can choose the wrong magnetic order, or give one to a crystal that really has none."], "caution": "Some of these results are doubtful; see the notes after them.", "structure": {"cell": {"a": 10.723, "b": 4.43, "c": 4.237}, "sites": [["Eu", "2a", 0, 0.2101, 0], ["B", "4b", 0.1216, 0.6739, 0.4721], ["B", "4b", 0.2489, 0.822, 0.9969], ["O", "2a", 0, 0.7723, 0.5786], ["O", "4b", 0.1355, 0.7264, 0.1361], ["O", "4b", 0.1415, 0.3572, 0.544], ["O", "4b", 0.2222, 0.8681, 0.64]], "relaxed_in": "r²SCAN", "starting_structure": "a measured one from the Crystallography Open Database"}, "values": {"sites": {"Eu": {"Vzz_1e21_V_per_m2": 6.4, "asymmetry": 0.83, "isotope": "151Eu", "quadrupole_coupling_size_MHz": 140, "highest_NQR_line_MHz": 38.0}, "B1": {"Vzz_1e21_V_per_m2": 0.84, "asymmetry": 0.26, "Vzz_axis": "towards a neighbouring O", "isotope": "11B", "quadrupole_coupling_size_MHz": 0.828, "highest_NQR_line_MHz": 0.419}, "B2": {"Vzz_1e21_V_per_m2": -0.95, "asymmetry": 0.81, "Vzz_axis": "at 29° to its shortest bond (to O)", "isotope": "11B", "quadrupole_coupling_size_MHz": 0.931, "highest_NQR_line_MHz": 0.514}, "O1": {"Vzz_1e21_V_per_m2": 10.5, "asymmetry": 0.6, "isotope": "17O", "quadrupole_coupling_size_MHz": 6.49, "highest_NQR_line_MHz": 1.83}, "O2": {"Vzz_1e21_V_per_m2": 9.42, "asymmetry": 0.51, "isotope": "17O", "quadrupole_coupling_size_MHz": 5.83, "highest_NQR_line_MHz": 1.67}, "O3": {"Vzz_1e21_V_per_m2": 9.56, "asymmetry": 0.42, "isotope": "17O", "quadrupole_coupling_size_MHz": 5.92, "highest_NQR_line_MHz": 1.72}, "O4": {"Vzz_1e21_V_per_m2": -11.8, "asymmetry": 0.14, "isotope": "17O", "quadrupole_coupling_size_MHz": 7.3, "highest_NQR_line_MHz": 2.18}}}, "ground_state": {"method": "r²SCAN", "program": "dft", "energy_above_hull_meV_per_atom": 0, "magnetic_order": "ferromagnetic", "kind_of_order_is_decided_in_this_method": false}, "notes_on_the_results": {"notes": ["By Löwdin's projections, B1's p orbital along the axis of Vzz holds 0.57 electrons, and the two across it 0.60 each on average; B2's p orbital along the axis of Vzz holds 0.62 electrons, and the two across it 0.57 each on average. These counts move charge from anions to cations, so they compare only between sites with like neighbours, and to about 0.03 electron. In our tests an imbalance of under 0.2 electron followed the gradient poorly.", "Where the asymmetry is near 1, Vzz's sign and axis say little.", "The remaining notes are on the crystal's structure and ground state.", "Going by its formulas, the lowest mixture of competing phases holds more trivalent Eu than the crystal does. r²SCAN binds that ion too weakly, and so puts the crystal too low against that mixture.", "The magnetic order is undecided, since the lowest states are too close to rank with confidence.", "The gap depends on the order: in r²SCAN and on the same k-points, another state, with opposed spins and no net moment, has a gap that is 0.21 eV wider."]}, "run_times": {"this_property": ["r²SCAN single point with electric field gradients (24 atoms, 196 k-points, spin-polarised): 36 s on 16 vCPUs (AMD EPYC).", "r²SCAN single point (24 atoms, 196 k-points, spin-polarised): 48 s on 16 vCPUs (AMD EPYC).", "Together these used 22 vCPU-minutes."]}}